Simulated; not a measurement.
{"formula": "TiTa5W2", "space_group": "I4/mmm", "property": "plasma frequency and Fermi velocity", "method": {"name": "r²SCAN", "program": "The DFT code and BoltzTraP2 26.3.1", "known_error": "In our tests on 28 metals, its plasma frequencies missed the measured ones by 13% in the median and were mostly too high, most of all in the magnets Fe and FeSn, at 1.7 and 2.6 times the measured."}, "notes": ["BoltzTraP2 interpolated the bands from 851 irreducible k-points. The sums over the Fermi surface are at 300 K, without spin–orbit coupling. The plasma frequency is Drude's, unscreened. All electrons are taken to have one mean free path λ, which isn't calculated. Correlations that make electrons heavier are left out."], "caution": "The crystal's structure or ground state is in some doubt; see the notes after the results.", "structure": {"cell": {"a": 4.586, "c": 13.183}, "sites": [["Ti", "2a", 0, 0, 0], ["Ta", "2b", 0, 0, 0.5], ["Ta", "8g", 0, 0.5, 0.1304], ["W", "4e", 0, 0, 0.249]], "relaxed_in": "r²SCAN", "starting_structure": "a calculated one from the Alexandria database"}, "values": {"plasma_frequency_eV": 5.9, "rms_fermi_velocity_1e5_m_per_s": 4.38, "resistivity_times_mean_free_path_1e-16_ohm_m2": 6.64, "lowest_plasma_frequency_eV": 4.73, "highest_plasma_frequency_eV": 6.41, "resistivity_times_mean_free_path_along_best_axis_1e-16_ohm_m2": 5.65, "resistivity_times_mean_free_path_along_worst_axis_1e-16_ohm_m2": 10.2}, "ground_state": {"method": "r²SCAN", "program": "dft", "energy_above_hull_meV_per_atom": 38, "magnetic_order": "none", "kind_of_order_is_decided_in_this_method": false}, "notes_on_the_results": {"notes": ["The plasma frequency is 6.41 eV in the ab plane and 4.73 along c, with a root mean square of 5.90. On their own k-mesh, these sums have 1.20 states per eV and atom at the Fermi level.", "The resistivity times λ is 5.65 × 10⁻¹⁶ Ω m² in the ab plane and 10.2 along c, with a harmonic mean of 6.64.", "The remaining notes are on the crystal's structure and ground state.", "The magnetic order is undecided, since the lowest states are too close to rank with confidence."]}, "run_times": {"this_property": ["r²SCAN single point with band energies, 2 runs (8 atoms, 288 k-points): 14 s (bands at 60 k-points) and 16 s (bands at 153 k-points) on 4 vCPUs (AMD EPYC).", "r²SCAN single point with band energies, 5 runs (8 atoms, 288 k-points): from 10 s (bands at 338 k-points) to 17 s (bands at 851 k-points) on 16 vCPUs (AMD EPYC), summing to 61 s.", "BoltzTraP2, band interpolation and Boltzmann transport, 4 runs (8 atoms, 10 bands): from 8 s (60 irreducible k-points) to 12 s (851 irreducible k-points) on 4 vCPUs (AMD EPYC), summing to 40 s.", "Together these used 21 vCPU-minutes."]}}